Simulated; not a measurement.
{"formula": "CaNi2Pd", "space_group": "R-3m", "property": "electric field gradients and quadrupole couplings", "method": {"name": "r²SCAN", "program": "our DFT code", "known_error": "In our tests on 74 crystals, none a known magnet or with a U, 83 quadrupole couplings lay typically 10% from the measured ones, but small ones can be far off, and in four salts with nearly degenerate d orbitals Fe's Mössbauer splittings were mostly 1.6 to 3 times too large."}, "notes": ["The gradients are for atoms at rest. Vzz is the tensor's principal value of largest size. A coupling is the size of eQVzz/h, for the isotope's tabulated quadrupole moment Q (Stone, IAEA, INDC(NDS)-0833, 2021). A site's number counts its element's sites in the structure's order.", "The gradient at Ni is less sure than the known error says. In our repeats of gradients over 0.3 × 10²¹ V/m² that passed our other checks, our DFT code's and VASP's sizes differed by over a quarter at 17 of 48 sites of Ni and 12 of 44 of Ir, against 4% of all others.", "The gradients are those of the magnetic state, whose order, uneven filling of the orbitals or slight distortion can give a site a gradient or an asymmetry that the structure's symmetry forbids. Where it makes a site's atoms differ, the largest is given. An NQR line leaves out the hyperfine field of that order, which would split it.", "The remaining notes are on the crystal's structure and ground state.", "r²SCAN can give a metal moments that are too large, or that the real one lacks, and can choose the wrong order."], "caution": "Some of these results are doubtful; see the notes after them.", "values": {"sites": {"Ca1": {"Vzz_1e21_V_per_m2": 3.46, "asymmetry": 0.0, "Vzz_axis": "along c", "isotope": "43Ca", "quadrupole_coupling_size_MHz": 3.42, "highest_NQR_line_MHz": 0.732}, "Ca2": {"Vzz_1e21_V_per_m2": 0.64, "asymmetry": 0.0, "Vzz_axis": "along c", "isotope": "43Ca", "quadrupole_coupling_size_MHz": 0.633, "highest_NQR_line_MHz": 0.136}, "Ni": {"Vzz_1e21_V_per_m2": 0.82, "asymmetry": 0.02, "isotope": "61Ni", "quadrupole_coupling_size_MHz": 3.23, "highest_NQR_line_MHz": 1.61}, "Pd1": {"Vzz_1e21_V_per_m2": -13.6, "asymmetry": 0.0, "isotope": "105Pd", "quadrupole_coupling_size_MHz": 217, "highest_NQR_line_MHz": 65.0}, "Pd2": {"Vzz_1e21_V_per_m2": -4.13, "asymmetry": 0.0, "isotope": "105Pd", "quadrupole_coupling_size_MHz": 65.9, "highest_NQR_line_MHz": 19.8}}}, "structure": {"cell": {"a": 5.02, "c": 25.69}, "sites": [["Ca", "3a", 0, 0, 0], ["Ca", "6c", 0, 0, 0.1388], ["Ni", "18h", 0.1656, 0.8344, 0.251], ["Pd", "3b", 0, 0, 0.5], ["Pd", "6c", 0, 0, 0.3325]], "relaxed_in": "r²SCAN", "starting_structure": "a calculated one from the Open Quantum Materials Database"}, "ground_state": {"method": "r²SCAN", "program": "our DFT code", "energy_above_hull_meV_per_atom": 67, "magnetic_order": "ferromagnetic", "kind_of_order_is_decided_in_this_method": false}, "notes_on_the_results": {"notes": ["The gradient at Pd1 and Pd2 is what is left of large parts that cancel. In our repeats of gradients over 0.3 × 10²¹ V/m² that passed our other checks, our DFT code's and VASP's sizes differed by over a quarter at 3 of 36 sites of Pd and 12 of 55 of Pt.", "At Ni, Pd1 and Pd2, a coarser mesh of k-points may change the gradient by up to a quarter, or by 0.04 × 10²¹ V/m² where it is small.", "The remaining notes are on the crystal's structure and ground state.", "The magnetic order is undecided, since the lowest states are too close to rank with confidence."]}, "run_times": {"this_property": ["Our DFT code, r²SCAN single point with electric field gradients, 2 runs (12 atoms, spin-polarised): 19 s (500 k-points) and 85 s (1,323 k-points) on 16 vCPUs."]}}